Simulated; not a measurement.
{"material": "Cr(110) on Ni₂Si(100) (Co₂Si structure)", "family": "metal films on silicides and a germanide", "design": {"metal": "Cr(110)", "substrate": "Ni2Si(100)"}, "interface": "Cr(110) on Ni₂Si(100) (Co₂Si structure)", "metal_structure": "bcc", "model": "A clean film on a clean face, at 0 K. It is strained to a common cell with at least six of its atoms to a layer, and never to a smaller one or a multiple of that, even where the two lattices match, so it usually meets the face at many different sites. The work of adhesion is the work to part them, or twice the metal's surface energy if that is less. The contact angle follows from it by the Young–Dupré equation.", "method": "r²SCAN+rVV10 with PAW at 450 eV, in our DFT code. The learned potential PET-MAD searched for the face's reconstruction and the film's placing, and DFT relaxed the lowest that it found, with the ceramic's lower half held and the film's outer layers rigid. There is no dipole correction. Each material's crystal and surface energy, and an insulator's band edges, were calculated once beforehand, and aren't among this design's timed runs.", "check_against_measurements": {"summary": "No measurement of wetting was found for these crystals, so the values are unchecked. On insulating oxides and halides, the same method's changes were 0.73 J/m² off, against 0.84 for predicting none.", "properties": {}}, "warnings": ["This method makes chromium far too magnetic, with 2.4 to 2.8 μB inside test films and a lattice constant of 2.945 Å in our DFT code, and 2.7 μB and 2.950 Å for the crystal in VASP, against a measured 0.62 μB and 2.884 Å (as quoted by Harris-Lee et al. 2021, arXiv:2103.02532). Held nonmagnetic, in cells of other strains, its surface energy was a quarter higher, and its work to part about 0.1 J/m² higher on three oxides and 1.0 higher on one nitride. So its values needn't be real chromium's.", "The pair was screened for reactions by a potential with no spin, which can miss this metal's."], "caution": "Some of these results are doubtful; see the notes after them.", "work_of_adhesion_J_per_m2": 4.35, "work_to_part_J_per_m2": 4.35, "work_to_part_before_sides_relax_J_per_m2": 4.71, "work_to_part_by_PET_MAD_J_per_m2": 4.38, "contact_angle_degrees": 67, "metal_surface_energy_J_per_m2": 3.13, "ceramic_surface_energy_mean_of_both_faces_J_per_m2": 2.29, "first_layer_above_highest_ceramic_atom_angstrom": 1.8, "first_layer_to_nearest_ceramic_atom": {"Cr–Ni": {"least_angstrom": 2.3, "mean_angstrom": 2.48}, "Cr–Si": {"least_angstrom": 2.53, "mean_angstrom": 2.63}}, "in_the_top_angstrom_of_a_cell_of_the_bare_face": "2 Ni and 2 Si", "area_angstrom2": 103.4, "film_principal_strains": [-0.0301, -0.0347], "angle_as_laid_between_film_shortest_in_plane_bond_and_face_shortest_repeat_degrees": 0.0, "k_mesh": [4, 2, 1], "crystals": ["Ni₂Si is indexed in Pnma, with a = 4.908 Å, b = 3.693 Å, c = 6.997 Å, as DFT relaxed it. It started from the Crystallography Open Database's entry 2310985, which PET-MAD relaxed first."], "structure_relaxed_by_PET_MAD": {"cell_angstrom": [[0.0, 6.997, 0.0], [-14.773, 0.0, 0.0], [0.0, 0.0, 27.744]], "elements": ["Ni", "Ni", "Ni", "Ni", "Ni", "Ni", "Ni", "Ni", "Si", "Si", "Si", "Si", "Si", "Si", "Si", "Si", "Ni", "Ni", "Ni", "Ni", "Ni", "Ni", "Ni", "Ni", "Ni", "Ni", "Ni", "Ni", "Ni", "Ni", "Ni", "Ni", "Si", "Si", "Si", "Si", "Si", "Si", "Si", "Si", "Ni", "Ni", "Ni", "Ni", "Ni", "Ni", "Ni", "Ni", "Ni", "Ni", "Ni", "Ni", "Ni", "Ni", "Ni", "Ni", "Si", "Si", "Si", "Si", "Si", "Si", "Si", "Si", "Ni", "Ni", "Ni", "Ni", "Ni", "Ni", "Ni", "Ni", "Ni", "Ni", "Ni", "Ni", "Ni", "Ni", "Ni", "Ni", "Si", "Si", "Si", "Si", "Si", "Si", "Si", "Si", "Ni", "Ni", "Ni", "Ni", "Ni", "Ni", "Ni", "Ni", "Cr", "Cr", "Cr", "Cr", "Cr", "Cr", "Cr", "Cr", "Cr", "Cr", "Cr", "Cr", "Cr", "Cr", "Cr", "Cr", "Cr", "Cr", "Cr", "Cr", "Cr", "Cr", "Cr", "Cr", "Cr", "Cr", "Cr", "Cr", "Cr", "Cr", "Cr", "Cr", "Cr", "Cr", "Cr", "Cr", "Cr", "Cr", "Cr", "Cr", "Cr", "Cr", "Cr", "Cr", "Cr", "Cr", "Cr", "Cr", "Cr", "Cr", "Cr", "Cr", "Cr", "Cr", "Cr", "Cr", "Cr", "Cr", "Cr", "Cr", "Cr", "Cr", "Cr", "Cr", "Cr", "Cr", "Cr", "Cr", "Cr", "Cr", "Cr", "Cr"], "positions_angstrom": [[-10.159, 2.156, 5.5], [-6.466, 2.156, 5.5], [-2.773, 2.156, 5.5], [-13.852, 2.156, 5.5], [-10.159, 6.636, 6.156], [-6.466, 6.636, 6.156], [-2.772, 6.636, 6.156], [-13.852, 6.636, 6.156], [-10.159, 4.346, 6.143], [-6.465, 4.346, 6.143], [-2.772, 4.346, 6.143], [-13.852, 4.346, 6.143], [-8.312, 0.926, 6.118], [-4.619, 0.926, 6.118], [-0.926, 0.926, 6.118], [-12.006, 0.926, 6.118], [-8.312, 3.131, 6.807], [-4.619, 3.131, 6.807], [-0.926, 3.131, 6.807], [-12.005, 3.131, 6.807], [-8.312, 5.539, 7.31], [-4.619, 5.539, 7.31], [-0.926, 5.539, 7.31], [-12.005, 5.539, 7.31], [-10.158, 1.484, 7.817], [-6.465, 1.484, 7.817], [-2.772, 1.484, 7.817], [-13.851, 1.484, 7.817], [-10.157, 3.96, 8.434], [-6.464, 3.96, 8.434], [-2.771, 3.96, 8.434], [-13.851, 3.96, 8.434], [-10.159, 6.26, 8.528], [-6.465, 6.26, 8.528], [-2.772, 6.26, 8.528], [-13.852, 6.26, 8.528], [-8.31, 2.696, 9.004], [-4.617, 2.696, 9.004], [-0.924, 2.696, 9.004], [-12.004, 2.696, 9.004], [-8.312, 0.438, 9.233], [-4.618, 0.438, 9.233], [-0.925, 0.438, 9.233], [-12.005, 0.438, 9.233], [-8.31, 4.945, 9.813], [-4.616, 4.945, 9.813], [-0.923, 4.945, 9.813], [-12.003, 4.945, 9.813], [-10.16, 2.05, 10.296], [-6.462, 2.058, 10.317], [-2.774, 2.05, 10.296], [-13.849, 2.058, 10.317], [-10.159, 6.528, 10.862], [-6.468, 6.598, 10.731], [-2.773, 6.528, 10.862], [-13.854, 6.598, 10.731], [-10.157, 4.274, 11.124], [-6.461, 4.288, 11.023], [-2.77, 4.274, 11.124], [-13.847, 4.288, 11.023], [-8.293, 0.784, 11.509], [-4.634, 0.792, 11.492], [-0.907, 0.784, 11.509], [-12.02, 0.792, 11.492], [-8.302, 3.042, 11.77], [-4.623, 3.044, 11.79], [-0.916, 3.042, 11.77], [-12.009, 3.044, 11.79], [-8.147, 5.593, 12.192], [-4.801, 5.617, 12.205], [-0.761, 5.593, 12.192], [-12.187, 5.617, 12.205], [-10.161, 1.348, 12.719], [-6.457, 1.26, 12.88], [-2.775, 1.348, 12.719], [-13.843, 1.26, 12.88], [-10.147, 3.653, 13.337], [-6.461, 3.843, 13.275], [-2.761, 3.653, 13.337], [-13.847, 3.843, 13.275], [-10.16, 6.009, 13.362], [-6.465, 6.071, 14.057], [-2.774, 6.009, 13.362], [-13.852, 6.071, 14.057], [-8.197, 2.537, 14.105], [-4.723, 2.561, 14.149], [-0.811, 2.537, 14.105], [-12.11, 2.561, 14.149], [-8.429, 0.264, 14.142], [-4.505, 0.294, 14.186], [-1.042, 0.264, 14.142], [-11.892, 0.294, 14.186], [-8.397, 4.825, 14.419], [-4.512, 4.852, 14.422], [-1.011, 4.825, 14.419], [-11.898, 4.852, 14.422], [-9.382, 1.394, 16.131], [-10.991, 3.664, 16.229], [-14.226, 1.356, 15.973], [-12.663, 6.074, 16.296], [-15.978, 3.629, 16.336], [-19.176, 1.425, 16.306], [-17.551, 6.06, 16.012], [-20.914, 3.746, 16.061], [-7.687, 6.104, 16.288], [-6.84, 1.356, 15.973], [-8.592, 3.629, 16.336], [-11.789, 1.425, 16.306], [-10.165, 6.06, 16.012], [-13.528, 3.746, 16.061], [-16.768, 1.394, 16.131], [-15.074, 6.104, 16.288], [-18.377, 3.664, 16.229], [-20.049, 6.074, 16.296], [-7.722, 2.536, 18.143], [-9.369, 4.884, 18.162], [-12.671, 2.553, 18.146], [-10.994, 7.223, 18.161], [-14.301, 4.879, 18.17], [-17.583, 2.546, 18.223], [-15.925, 7.231, 18.117], [-19.218, 4.882, 18.139], [-20.848, 7.228, 18.177], [-8.538, 7.231, 18.117], [-10.196, 2.546, 18.223], [-13.461, 7.228, 18.177], [-11.832, 4.882, 18.139], [-15.108, 2.536, 18.143], [-18.381, 7.223, 18.161], [-16.755, 4.884, 18.162], [-20.058, 2.553, 18.147], [-6.915, 4.879, 18.17], [-9.369, 1.383, 20.162], [-11.01, 3.715, 20.162], [-14.293, 1.383, 20.162], [-12.652, 6.047, 20.162], [-15.935, 3.715, 20.162], [-19.218, 1.383, 20.162], [-17.576, 6.047, 20.162], [-20.859, 3.715, 20.162], [-7.728, 6.047, 20.162], [-6.907, 1.383, 20.162], [-8.548, 3.715, 20.162], [-11.831, 1.383, 20.162], [-10.19, 6.047, 20.162], [-13.472, 3.715, 20.162], [-16.755, 1.383, 20.162], [-15.114, 6.047, 20.162], [-18.397, 3.715, 20.162], [-20.038, 6.047, 20.162], [-7.728, 2.549, 22.244], [-9.369, 4.881, 22.244], [-12.652, 2.549, 22.244], [-11.01, 7.214, 22.244], [-14.293, 4.881, 22.244], [-17.576, 2.549, 22.244], [-15.935, 7.214, 22.244], [-19.218, 4.881, 22.244], [-20.859, 7.214, 22.244], [-8.548, 7.213, 22.244], [-10.19, 2.549, 22.244], [-13.472, 7.213, 22.244], [-11.831, 4.881, 22.244], [-15.114, 2.549, 22.244], [-18.397, 7.213, 22.244], [-16.755, 4.881, 22.244], [-20.038, 2.549, 22.244], [-6.907, 4.881, 22.244]]}, "structure_relaxed_by_DFT": {"cell_angstrom": [[0.0, 6.997, 0.0], [-14.773, 0.0, 0.0], [0.0, 0.0, 27.744]], "elements": ["Ni", "Ni", "Ni", "Ni", "Ni", "Ni", "Ni", "Ni", "Si", "Si", "Si", "Si", "Si", "Si", "Si", "Si", "Ni", "Ni", "Ni", "Ni", "Ni", "Ni", "Ni", "Ni", "Ni", "Ni", "Ni", "Ni", "Ni", "Ni", "Ni", "Ni", "Si", "Si", "Si", "Si", "Si", "Si", "Si", "Si", "Ni", "Ni", "Ni", "Ni", "Ni", "Ni", "Ni", "Ni", "Ni", "Ni", "Ni", "Ni", "Ni", "Ni", "Ni", "Ni", "Si", "Si", "Si", "Si", "Si", "Si", "Si", "Si", "Ni", "Ni", "Ni", "Ni", "Ni", "Ni", "Ni", "Ni", "Ni", "Ni", "Ni", "Ni", "Ni", "Ni", "Ni", "Ni", "Si", "Si", "Si", "Si", "Si", "Si", "Si", "Si", "Ni", "Ni", "Ni", "Ni", "Ni", "Ni", "Ni", "Ni", "Cr", "Cr", "Cr", "Cr", "Cr", "Cr", "Cr", "Cr", "Cr", "Cr", "Cr", "Cr", "Cr", "Cr", "Cr", "Cr", "Cr", "Cr", "Cr", "Cr", "Cr", "Cr", "Cr", "Cr", "Cr", "Cr", "Cr", "Cr", "Cr", "Cr", "Cr", "Cr", "Cr", "Cr", "Cr", "Cr", "Cr", "Cr", "Cr", "Cr", "Cr", "Cr", "Cr", "Cr", "Cr", "Cr", "Cr", "Cr", "Cr", "Cr", "Cr", "Cr", "Cr", "Cr", "Cr", "Cr", "Cr", "Cr", "Cr", "Cr", "Cr", "Cr", "Cr", "Cr", "Cr", "Cr", "Cr", "Cr", "Cr", "Cr", "Cr", "Cr"], "positions_angstrom": [[-10.159, 2.156, 5.5], [-6.466, 2.156, 5.5], [-2.773, 2.156, 5.5], [-13.852, 2.156, 5.5], [-10.159, 6.636, 6.156], [-6.466, 6.636, 6.156], [-2.772, 6.636, 6.156], [-13.852, 6.636, 6.156], [-10.159, 4.346, 6.143], [-6.465, 4.346, 6.143], [-2.772, 4.346, 6.143], [-13.852, 4.346, 6.143], [-8.312, 0.926, 6.118], [-4.619, 0.926, 6.118], [-0.926, 0.926, 6.118], [-12.006, 0.926, 6.118], [-8.312, 3.131, 6.807], [-4.619, 3.131, 6.807], [-0.926, 3.131, 6.807], [-12.005, 3.131, 6.807], [-8.312, 5.539, 7.31], [-4.619, 5.539, 7.31], [-0.926, 5.539, 7.31], [-12.005, 5.539, 7.31], [-10.158, 1.484, 7.817], [-6.465, 1.484, 7.817], [-2.772, 1.484, 7.817], [-13.851, 1.484, 7.817], [-10.157, 3.96, 8.434], [-6.464, 3.96, 8.434], [-2.771, 3.96, 8.434], [-13.851, 3.96, 8.434], [-10.159, 6.26, 8.528], [-6.465, 6.26, 8.528], [-2.772, 6.26, 8.528], [-13.852, 6.26, 8.528], [-8.31, 2.696, 9.004], [-4.617, 2.696, 9.004], [-0.924, 2.696, 9.004], [-12.004, 2.696, 9.004], [-8.312, 0.438, 9.233], [-4.618, 0.438, 9.233], [-0.925, 0.438, 9.233], [-12.005, 0.438, 9.233], [-8.31, 4.945, 9.813], [-4.616, 4.945, 9.813], [-0.923, 4.945, 9.813], [-12.003, 4.945, 9.813], [-10.161, 2.092, 10.294], [-6.463, 2.098, 10.314], [-2.775, 2.092, 10.294], [-13.849, 2.098, 10.314], [-10.159, 6.551, 10.84], [-6.47, 6.608, 10.728], [-2.772, 6.551, 10.84], [-13.856, 6.608, 10.728], [-10.162, 4.302, 11.118], [-6.462, 4.32, 11.06], [-2.775, 4.302, 11.118], [-13.848, 4.32, 11.06], [-8.291, 0.81, 11.486], [-4.64, 0.823, 11.467], [-0.904, 0.81, 11.486], [-12.026, 0.823, 11.468], [-8.305, 3.065, 11.742], [-4.63, 3.07, 11.771], [-0.919, 3.065, 11.742], [-12.017, 3.07, 11.771], [-8.169, 5.619, 12.178], [-4.782, 5.65, 12.188], [-0.782, 5.619, 12.178], [-12.169, 5.65, 12.188], [-10.161, 1.352, 12.703], [-6.461, 1.283, 12.846], [-2.775, 1.352, 12.703], [-13.848, 1.283, 12.846], [-10.153, 3.678, 13.305], [-6.481, 3.838, 13.296], [-2.767, 3.678, 13.305], [-13.868, 3.838, 13.296], [-10.16, 6.024, 13.363], [-6.462, 6.088, 14.012], [-2.774, 6.024, 13.363], [-13.849, 6.088, 14.012], [-8.258, 2.532, 14.06], [-4.683, 2.581, 14.105], [-0.871, 2.532, 14.06], [-12.07, 2.581, 14.105], [-8.416, 0.275, 14.12], [-4.503, 0.322, 14.162], [-1.029, 0.275, 14.12], [-11.889, 0.322, 14.162], [-8.412, 4.823, 14.405], [-4.515, 4.869, 14.395], [-1.025, 4.823, 14.405], [-11.902, 4.869, 14.395], [-9.367, 1.382, 16.158], [-10.964, 3.675, 16.237], [-14.222, 1.358, 15.994], [-12.651, 6.095, 16.311], [-15.943, 3.64, 16.37], [-19.173, 1.417, 16.336], [-17.55, 6.04, 16.061], [-20.877, 3.754, 16.103], [-7.676, 6.063, 16.31], [-6.836, 1.358, 15.994], [-8.557, 3.64, 16.37], [-11.787, 1.417, 16.336], [-10.164, 6.04, 16.061], [-13.491, 3.754, 16.103], [-16.754, 1.382, 16.158], [-15.063, 6.063, 16.31], [-18.351, 3.675, 16.237], [-20.037, 6.095, 16.311], [-7.702, 2.534, 18.312], [-9.356, 4.884, 18.336], [-12.646, 2.555, 18.314], [-10.978, 7.212, 18.332], [-14.273, 4.881, 18.35], [-17.561, 2.54, 18.371], [-15.919, 7.219, 18.292], [-19.194, 4.882, 18.306], [-20.841, 7.226, 18.35], [-8.532, 7.219, 18.292], [-10.175, 2.54, 18.371], [-13.455, 7.226, 18.35], [-11.808, 4.882, 18.306], [-15.088, 2.534, 18.312], [-18.364, 7.212, 18.332], [-16.742, 4.884, 18.336], [-20.032, 2.555, 18.314], [-6.887, 4.881, 18.35], [-9.352, 1.383, 20.441], [-10.994, 3.716, 20.441], [-14.276, 1.383, 20.441], [-12.635, 6.048, 20.441], [-15.918, 3.716, 20.441], [-19.201, 1.383, 20.441], [-17.559, 6.048, 20.441], [-20.842, 3.716, 20.441], [-7.711, 6.048, 20.441], [-6.89, 1.383, 20.441], [-8.531, 3.715, 20.441], [-11.814, 1.383, 20.441], [-10.173, 6.048, 20.441], [-13.456, 3.715, 20.441], [-16.738, 1.383, 20.441], [-15.097, 6.048, 20.441], [-18.38, 3.715, 20.441], [-20.021, 6.048, 20.441], [-7.711, 2.549, 22.524], [-9.352, 4.882, 22.524], [-12.635, 2.549, 22.524], [-10.994, 7.214, 22.524], [-14.276, 4.882, 22.524], [-17.559, 2.549, 22.524], [-15.918, 7.214, 22.524], [-19.201, 4.882, 22.524], [-20.842, 7.214, 22.524], [-8.531, 7.214, 22.524], [-10.173, 2.549, 22.524], [-13.456, 7.214, 22.524], [-11.814, 4.882, 22.524], [-15.097, 2.549, 22.524], [-18.38, 7.214, 22.524], [-16.738, 4.882, 22.524], [-20.021, 2.549, 22.524], [-6.89, 4.882, 22.524]]}, "notes_on_the_results": {"known_limit": "The work to part is the strained film's, while the metal's surface energy is the unstrained one. The contact angle, the cap on the work of adhesion and any interface energy therefore mix the two, and may be biased where the strain changes the film's area by over 5%, as it does in this cell. The size of that bias wasn't calculated. "}, "run_times": ["search of a film's placings with PET-MAD (168 atoms): 135 s on 16 vCPUs (AMD EPYC).", "r²SCAN+rVV10 relaxation of a slab in our DFT code (168 atoms): 878 s on 60 vCPUs (AMD EPYC).", "r²SCAN+rVV10 relaxation of a slab in our DFT code, 4 runs (72 to 96 atoms): 100 to 402 s each on 16 vCPUs (AMD EPYC, Intel Xeon)."]}